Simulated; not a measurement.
{"formula": "Ba6Pt2Se", "space_group": "R3", "property": "plasma frequency and Fermi velocity", "method": {"name": "r²SCAN", "program": "The DFT code and BoltzTraP2 26.3.1", "known_error": "In our tests on 28 metals, its plasma frequencies missed the measured ones by 13% in the median and were mostly too high, most of all in the magnets Fe and FeSn, at 1.7 and 2.6 times the measured."}, "notes": ["BoltzTraP2 interpolated the bands from 270 irreducible k-points. The sums over the Fermi surface are at 300 K, without spin–orbit coupling. The plasma frequency is Drude's, unscreened. All electrons are taken to have one mean free path λ, which isn't calculated. Correlations that make electrons heavier are left out."], "values": {"plasma_frequency_eV": 1.37, "rms_fermi_velocity_1e5_m_per_s": 2.19, "resistivity_times_mean_free_path_1e-16_ohm_m2": 62.6, "lowest_plasma_frequency_eV": 1.37, "highest_plasma_frequency_eV": 1.39, "resistivity_times_mean_free_path_along_best_axis_1e-16_ohm_m2": 60.6, "resistivity_times_mean_free_path_along_worst_axis_1e-16_ohm_m2": 67.1}, "structure": {"cell": {"a": 7.959, "c": 22.79}, "sites": [["Ba", "9b", 0.0025, 0.3412, 0], ["Ba", "9b", 0.0089, 0.6979, 0.5031], ["Pt", "3a", 0, 0, 0.4132], ["Pt", "3a", 0, 0, 0.5911], ["Se", "3a", 0, 0, 0.9183]], "relaxed_in": "r²SCAN", "starting_structure": "a calculated one from the Alexandria database"}, "ground_state": {"method": "r²SCAN", "program": "dft", "energy_above_hull_meV_per_atom": 94, "magnetic_order": "none"}, "notes_on_the_results": {"notes": ["The plasma frequency is 1.37 eV in the ab plane and 1.39 along c, with a root mean square of 1.37. On their own k-mesh, these sums have 0.70 states per eV and atom at the Fermi level.", "The resistivity times λ is 60.6 × 10⁻¹⁶ Ω m² in the ab plane and 67.1 along c, with a harmonic mean of 62.6."]}, "run_times": {"this_property": ["r²SCAN single point with band energies, 5 runs (9 atoms, 100 k-points): from 7 s (bands at 36 k-points) to 56 s (bands at 320 k-points) on 16 vCPUs, summing to 1.9 min.", "BoltzTraP2, band interpolation and Boltzmann transport, 3 runs (9 atoms, 4 bands): from 2 s (36 irreducible k-points) to 3 s (270 irreducible k-points) on 4 vCPUs (Intel Xeon), summing to 7 s.", "Together these used 31 vCPU-minutes."]}}